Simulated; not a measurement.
{"formula": "NaLi2USe4", "space_group": "I4/mmm", "property": "effective masses", "method": {"name": "r²SCAN without spin–orbit coupling or phonons, as the bare bands' conductivity masses, averaged over each edge's carriers at 300 K", "program": "The DFT code and BoltzTraP2 26.3.1"}, "notes": ["A carrier's mass is the harmonic mean over directions.", "The distance to the next band is the least at one k-point, among the states within 0.1 eV of the edge.", "The masses are averaged over magnetic domains.", "The moments are held in their order, which a real crystal may have lost at 300 K. Another order, even of nearly the same energy, can halve or double a heavy mass.", "In reality an actinide's 5f bands are much changed by spin–orbit coupling and by correlation, which are left out, so the figures for any edge that is made of them are only a rough guide.", "The remaining notes are on the crystal's structure and ground state.", "A partly filled 5f shell has several states in r²SCAN, and a calculation can end in one that is up to 0.1 eV per atom above the lowest, with another gap and another ranking of the magnetic orders.", "The ground state's moments on uranium are the spins alone, without the orbital moments that spin–orbit coupling brings. The real moments on uranium, and their order, may be quite different, or they may vanish.", "r²SCAN puts the filled 5f levels of uranium too high and the empty ones too low, so the real gap may be much wider than r²SCAN's.", "With spin–orbit coupling a gap in r²SCAN is usually too narrow, so it needn't be nearer the real one than the gap without.", "r²SCAN can choose the wrong magnetic order, or give one to a crystal that really has none."], "caution": "Some of these results are doubtful; see the notes after them.", "structure": {"cell": {"a": 5.675, "c": 11.314}, "sites": [["Na", "2a", 0, 0, 0], ["Li", "4d", 0, 0.5, 0.25], ["U", "2b", 0, 0, 0.5], ["Se", "4c", 0, 0.5, 0], ["Se", "4e", 0, 0, 0.2669]], "relaxed_in": "r²SCAN", "starting_structure": "a calculated one from the Alexandria database"}, "values": {"electron_mass_mₑ": 3.8, "electron_masses_by_direction_mₑ": {"in the ab plane": 2.7, "along c": 30}, "electron_density_of_states_mass_mₑ": 4.9, "effective_density_of_conduction_states_at_300_K_per_cm3": 2.8e+20, "distance_to_the_next_conduction_band_of_its_spin_eV": 0.06, "hole_mass_mₑ": 0.73, "hole_masses_by_direction_mₑ": {"in the ab plane": 0.81, "along c": 0.61}, "hole_density_of_states_mass_mₑ": 2.6, "effective_density_of_valence_states_at_300_K_per_cm3": 1.1e+20, "distance_to_the_next_valence_band_of_its_spin_eV": 0.0}, "ground_state": {"method": "r²SCAN", "program": "dft", "energy_above_hull_meV_per_atom": 37, "magnetic_order": "antiferromagnetic"}, "notes_on_the_results": {"notes": ["The gap of these bands, 0.77 eV, is well under HSE06's, 1.56, so their edges may be other states than the real ones, or have other shapes.", "The magnetic cell is twice as large as the crystal's primitive cell. That folds the bands, so the next band can be the same one, brought from another wavevector."], "on_the_method": {"known_error": "We have no test on magnets or on bands as narrow as its electrons', whose masses depend strongly on the functional, and whose real carriers often hop as small polarons."}}, "run_times": {"this_property": ["r²SCAN single point with band energies, 7 runs (16 atoms, 128 k-points, spin-polarised): from 19 s (bands at 32 k-points) to 1.7 min (bands at 320 k-points) on 16 vCPUs (Intel Xeon), summing to 7.2 min.", "BoltzTraP2, band interpolation and Boltzmann transport (16 atoms, 12 bands, 696 irreducible k-points): 25 s on 4 vCPUs (AMD EPYC).", "Together these used 1.9 vCPU-hours."]}}